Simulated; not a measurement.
{"formula": "As2SeS2", "space_group": "P2_1/c", "property": "Seebeck coefficient against doping and temperature", "of": {"carriers": "electrons"}, "method": {"name": "Boltzmann equation at a constant relaxation time, on r²SCAN's bands with spin–orbit coupling and without rVV10", "program": "The DFT code and BoltzTraP2 26.3.1", "known_error": "In our only tests with gaps over 1 eV in r²SCAN, on three oxides and TiCoSb, whose gaps reach 2.2 eV, it fell short of all 14 measured coefficients, typically by a third. Our checks add no k-points between the lines that a note describes, so a value can occasionally be off by several times what they show, above all where many bands cross near an edge, as in a supercell."}, "notes": ["Each mass is that of one parabolic band with as many electrons and the same conductivity or Seebeck coefficient.", "The values without an axis are for grains of all orientations side by side. In so low a symmetry the axes are the conductivity's principal ones, which are found anew at each doping and temperature.", "While one sign of carrier conducts, the coefficient depends on how the relaxation time changes with energy, and not on its length. The second set of values has scattering in proportion to the density of states, which in doped crystals missed measurements by more, nearly always falling short, and sometimes had the wrong sign.", "The highest power factor is sought among the dopings of 10¹⁷ to 10²¹ per cm³ that give the coefficient the carriers' own sign, and leave the Fermi level within 0.5 eV of the gap.", "Doping only moves the Fermi level in the static crystal's bands, which is crude at 10²¹ per cm³. Phonon drag and polarons are left out, and whether the crystal can be so doped or so heated isn't calculated.", "The remaining notes are on the crystal's structure and ground state.", "The gap in r²SCAN+rVV10 is typically 20 to 30% too narrow, by our tests."], "caution": "The crystal's structure or ground state is in some doubt; see the notes after the results.", "values": {"net_doping_per_cm3": [1e+18, 1e+19, 1e+20, 1e+21], "seebeck_coefficient_microvolt_per_K": {"300 K": [-451, -257, -94, -12], "600 K": [-540, -343, -159, -39], "900 K": [-591, -396, -206, -70]}, "seebeck_coefficient_with_scattering_by_density_of_states_microvolt_per_K": {"300 K": [-407, -215, -60, 19], "600 K": [-489, -293, -111, 18], "900 K": [-535, -338, -148, 5]}, "seebeck_coefficient_by_axis_microvolt_per_K": {"best conducting": {"300 K": [-450, -256, -93, -6], "600 K": [-538, -342, -158, -24], "900 K": [-587, -391, -200, -48]}, "second": {"300 K": [-462, -268, -102, -10], "600 K": [-553, -356, -171, -53], "900 K": [-605, -412, -222, -96]}, "third": {"300 K": [-444, -250, -84, -39], "600 K": [-529, -332, -149, -76], "900 K": [-584, -392, -206, -106]}}, "conductivity_over_relaxation_time_1e18_per_ohm_m_s": {"300 K": [0.047, 0.47, 4.5, 27], "600 K": [0.045, 0.44, 4.3, 26], "900 K": [0.041, 0.4, 3.8, 24]}, "conductivity_over_relaxation_time_by_axis_1e18_per_ohm_m_s": {"best conducting": {"300 K": [0.093, 0.93, 8.8, 50], "600 K": [0.087, 0.87, 8.2, 46], "900 K": [0.078, 0.78, 7.3, 42]}, "second": {"300 K": [0.026, 0.26, 2.8, 20], "600 K": [0.027, 0.27, 2.7, 20], "900 K": [0.026, 0.26, 2.6, 20]}, "third": {"300 K": [0.023, 0.23, 2.0, 11], "600 K": [0.02, 0.2, 1.8, 12], "900 K": [0.018, 0.17, 1.6, 12]}}, "undoped_seebeck_coefficient_microvolt_per_K": {"600 K": -319, "900 K": -285}, "undoped_seebeck_coefficient_with_scattering_by_density_of_states_microvolt_per_K": {"600 K": -834, "900 K": -627}, "undoped_seebeck_coefficient_by_axis_microvolt_per_K": {"best conducting": {"600 K": -700, "900 K": -518}, "second": {"600 K": null, "900 K": -47}, "third": {"600 K": 67, "900 K": 23}}, "undoped_conductivity_over_relaxation_time_1e18_per_ohm_m_s": {"600 K": 2.8e-05, "900 K": 0.0032}, "undoped_conductivity_over_relaxation_time_by_axis_1e18_per_ohm_m_s": {"best conducting": {"600 K": 4.4e-05, "900 K": 0.005}, "second": {"600 K": 2.4e-05, "900 K": 0.0026}, "third": {"600 K": 1.7e-05, "900 K": 0.0018}}, "undoped_carriers_of_each_sign_per_cm3": {"600 K": 410000000000000.0, "900 K": 5.4e+16}, "fermi_level_above_the_conduction_band_bottom_eV": {"300 K": [-0.07, -0.01, 0.1, 0.4], "600 K": [-0.2, -0.07, 0.08, 0.39], "900 K": [-0.35, -0.17, 0.03, 0.36]}, "conductivity_mass_in_electron_masses": {"300 K": [0.59, 0.6, 0.62, 1.0], "600 K": [0.63, 0.63, 0.66, 1.1], "900 K": [0.7, 0.7, 0.73, 1.2]}, "seebeck_mass_in_electron_masses": {"300 K": [0.72, 0.72, 0.72, 0.39], "600 K": [0.72, 0.72, 0.72, 0.66], "900 K": [0.72, 0.72, 0.73, 0.8]}, "highest_power_factor_over_relaxation_time_1e10_W_per_m_K2_s": {"300 K": 4.2, "600 K": 11, "900 K": 17}, "doping_at_that_power_factor_per_cm3": {"300 K": 5e+19, "600 K": 1e+20, "900 K": 2e+20}, "seebeck_coefficient_at_that_power_factor_microvolt_per_K": {"300 K": -138, "600 K": -146, "900 K": -155}, "gap_of_these_bands_eV": 1.26}, "structure": {"cell": {"a": 4.483, "b": 9.459, "c": 11.922, "beta": 107.48}, "sites": [["As", "4e", 0.053, 0.1288, 0.2786], ["As", "4e", 0.288, 0.673, 0.9832], ["Se", "4e", 0.1803, 0.0825, 0.6633], ["S", "4e", 0.0603, 0.7044, 0.5987], ["S", "4e", 0.3688, 0.6313, 0.3831]], "relaxed_in": "r²SCAN+rVV10", "starting_structure": "a calculated one from the Materials Project"}, "ground_state": {"method": "r²SCAN+rVV10", "program": "dft", "energy_above_hull_meV_per_atom": 20, "magnetic_order": "none"}, "notes_on_the_results": {"notes": ["The bands have a gap of 1.26 eV, against a gap of 1.26 eV without spin–orbit coupling.", "Within 0.3 eV of their bottom, the conduction bands have minima at Γ (one valley).", "The sums count the calculated bands' states within 1.2 eV of the band edges, with BoltzTraP2's limit on the Fermi function's argument (fd._FD_XMAX) set to 60. For the second set, our script finds the mean squared velocity at each energy in bins of 0.005 meV, on up to eight randomly shifted k-meshes.", "BoltzTraP2 interpolated the bands from 1,388 k-points that symmetry leaves distinct, and misses further points near the edges by about 1 meV. The crystal's lattice planes lie up to 11.4 Å apart, so each k-point near a band edge was put on a line of 16 across the zone, at right angles to those planes. As a check, the sums were repeated with lines of half as many, and with a Fourier series that is smoother from one line to the next, each time with other random shifts. That changes the given tables of Seebeck coefficients and conductivities by 3% or less, with a coefficient's size taken as at least 86 μV/K and at most 500. Any that it changes by over 5%, or doesn't give, is null, as is an axis's coefficient wherever its conductivity is. So is any mass or power factor that rests on one, or itself changes by over 10%, or whose best doping isn't settled.", "The undoped values hang on the gap, and the coefficient above all on the assumption that electrons and holes have the same relaxation time. At 600 and 900 K they hold only for a perfect crystal, since a real one's defects can outnumber so few carriers. At 300 K so few carriers cross the gap that they aren't given.", "The remaining notes are on the crystal's structure and ground state.", "The crystal's relaxation moved far from the starting structure.", "The crystal lies 20 meV per atom above another structure of this formula, one from our own calculations in space group P2_1/c too but with its atoms arranged differently."]}, "run_times": {"this_property": ["r²SCAN single point (20 atoms, 20 k-points): 13 s on 4 vCPUs (AMD EPYC).", "r²SCAN single point (20 atoms, 84 k-points): 14 s on 16 vCPUs (AMD EPYC).", "r²SCAN single point with band energies, 2 runs (20 atoms, 20 k-points): 9 s (bands at 19 k-points) and 15 s (bands at 63 k-points) on 16 vCPUs (AMD EPYC).", "r²SCAN+SOC single point with band energies, 3 runs (20 atoms, 20 k-points): from 58 s (bands at 30 k-points) to 2.5 min (bands at 115 k-points) on 16 vCPUs (Intel Xeon), summing to 5.7 min.", "r²SCAN+SOC single point with band energies, 7 runs (20 atoms, 20 k-points): from 3.0 min to 5.3 min (both of those: bands at 162 k-points) on 16 vCPUs (Intel Xeon), summing to 31 min.", "BoltzTraP2, band interpolation and Boltzmann transport, 3 runs (20 atoms, 17 bands): from 19 s (700 irreducible k-points) to 25 s (1,388 irreducible k-points) on 4 vCPUs, summing to 66 s.", "BoltzTraP2, band interpolation and search for valleys (20 atoms, 17 bands, 261 irreducible k-points): 3 s on 4 vCPUs (AMD EPYC).", "Together these used 10 vCPU-hours."]}}